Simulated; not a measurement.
{"formula": "BaAu2GeTe2Se2", "space_group": "C2", "property": "effective masses", "method": {"name": "r²SCAN+rVV10 without spin–orbit coupling or phonons, as the bare bands' conductivity masses, averaged over each edge's carriers at 300 K", "program": "The DFT code and BoltzTraP2 26.3.1", "known_error": "In our tests against HSE06 with spin–orbit coupling, r²SCAN's mean masses were 8% off for the electrons of 12 semiconductors and 13% off for the holes of nine, which were mostly too light."}, "notes": ["A carrier's mass is the harmonic mean over directions.", "The distance to the next band is the least at one k-point, among the states within 0.1 eV of the edge.", "Spin–orbit coupling on its heavy atoms can change the masses markedly.", "Coordinates of k are in the reciprocal axes of the conventional cell.", "The remaining notes are on the crystal's structure and ground state.", "Without spin–orbit coupling, a narrow gap in r²SCAN+rVV10 of a compound of Sb, Te, Hg or Tl can be too wide as well as too narrow."], "caution": "Some of these results are doubtful; see the notes after them.", "structure": {"cell": {"a": 10.39, "b": 8.583, "c": 6.995, "beta": 129.26}, "sites": [["Ba", "2a", 0, 0, 0], ["Au", "2b", 0, 0.3352, 0.5], ["Au", "2b", 0, 0.6757, 0.5], ["Ge", "2a", 0, 0.4833, 0], ["Te", "4c", 0.193, 0.6616, 0.3841], ["Se", "4c", 0.1696, 0.3262, 0.9554]], "relaxed_in": "r²SCAN+rVV10", "starting_structure": "a calculated one from the Open Quantum Materials Database"}, "values": {"electron_mass_mₑ": 0.66, "electron_masses_by_direction_mₑ": {"at 3° from c": 0.51, "along b": 0.67, "at 3° from the normal to the bc plane": 0.9}, "electron_density_of_states_mass_mₑ": 0.94, "effective_density_of_conduction_states_at_300_K_per_cm3": 2.3e+19, "conduction_bottom_at": "near k = (0.88, 0.04, 0)", "distance_to_the_next_conduction_band_eV": 1.6, "hole_mass_mₑ": 0.76, "hole_masses_by_direction_mₑ": {"at 9° from the normal to the bc plane": 0.44, "along b": 0.93, "at 9° from c": 1.6}, "hole_density_of_states_mass_mₑ": 1.3, "effective_density_of_valence_states_at_300_K_per_cm3": 3.7e+19, "valence_top_at": "near k = (0.77, 0, −0.8)", "distance_to_the_next_valence_band_eV": 0.84}, "ground_state": {"method": "r²SCAN+rVV10", "program": "dft", "energy_above_hull_meV_per_atom": 83, "magnetic_order": "none"}, "notes_on_the_results": {"notes": ["HSE06 puts the conduction bottom at zone-boundary point k = (0, 1, 0), so the electrons' masses may differ from these.", "HSE06 puts the valence top at zone-boundary point k = (0, 1, 0), so the holes' masses may differ from these."]}, "run_times": {"this_property": ["r²SCAN+rVV10 single point with band energies, 6 runs (8 atoms, 100 k-points): from 14 s (bands at 68 k-points) to 30 s (bands at 264 k-points) on 16 vCPUs (AMD EPYC), summing to 2.2 min.", "r²SCAN+rVV10 single point with band energies (8 atoms, 100 k-points, bands at 2 k-points): 21 s on 4 vCPUs (AMD EPYC).", "BoltzTraP2, band interpolation and Boltzmann transport (8 atoms, 2 bands, 641 irreducible k-points): 28 s on 4 vCPUs (Intel Xeon).", "Together these used 39 vCPU-minutes."]}}